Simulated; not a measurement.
{"formula": "Be4TeO7", "space_group": "F-43m", "property": "Seebeck coefficient against doping and temperature", "of": {"carriers": "holes"}, "method": {"name": "Boltzmann equation at a constant relaxation time, on HSE06's bands with spin–orbit coupling, as our own script fitted them to its levels and r²SCAN's", "program": "The DFT code and BoltzTraP2 26.3.1", "known_error": "In our only tests with gaps over 1 eV in r²SCAN, on three oxides and TiCoSb, whose gaps reach 2.2 eV, it fell short of all 14 measured coefficients, typically by a third."}, "notes": ["BoltzTraP2 interpolated the bands from 48 k-points that symmetry leaves distinct, and misses further points near the edges by about 1 meV.", "Each mass is that of one parabolic band with as many holes and the same conductivity or Seebeck coefficient.", "While one sign of carrier conducts, the coefficient depends on how the relaxation time changes with energy, and not on its length. The second set of values has scattering in proportion to the density of states, which in doped crystals missed measurements by more, nearly always falling short, and sometimes had the wrong sign.", "Doping only moves the Fermi level in the static crystal's bands, which is crude at 10²¹ per cm³. Phonon drag and polarons are left out, and whether the crystal can be so doped or so heated isn't calculated.", "The remaining notes are on the crystal's structure and ground state.", "The gap in r²SCAN is typically 20 to 30% too narrow, by our tests."], "caution": "Some of these results are doubtful; see the notes after them.", "values": {"net_doping_per_cm3": [1e+18, 1e+19, 1e+20, 1e+21], "seebeck_coefficient_microvolt_per_K": {"300 K": [731, 533, 338, 159], "600 K": [813, 614, 416, 222], "900 K": [850, 652, 453, 256]}, "seebeck_coefficient_with_scattering_by_density_of_states_microvolt_per_K": {"300 K": [655, 457, 265, 105], "600 K": [763, 565, 368, 183], "900 K": [826, 628, 431, 240]}, "conductivity_over_relaxation_time_1e18_per_ohm_m_s": {"300 K": [0.012, 0.12, 1.1, 11], "600 K": [0.0097, 0.097, 0.97, 9.3], "900 K": [0.008, 0.08, 0.8, 7.7]}, "fermi_level_below_the_valence_band_top_eV": {"300 K": [-0.15, -0.09, -0.03, 0.05], "600 K": [-0.36, -0.24, -0.12, 0.01], "900 K": [-0.6, -0.42, -0.24, -0.05]}, "conductivity_mass_in_electron_masses": {"300 K": [2.4, 2.4, 2.5, 2.6], "600 K": [2.9, 2.9, 2.9, 3.0], "900 K": [3.5, 3.5, 3.5, 3.7]}, "seebeck_mass_in_electron_masses": {"300 K": [6.3, 6.3, 6.4, 6.6], "600 K": [5.9, 5.9, 5.9, 5.8], "900 K": [5.3, 5.3, 5.3, 5.1]}, "highest_power_factor_over_relaxation_time_1e10_W_per_m_K2_s": {"300 K": 28, "600 K": 46, "900 K": 50}, "doping_at_that_power_factor_per_cm3": {"300 K": 1e+21, "600 K": 1e+21, "900 K": 1e+21}, "seebeck_coefficient_at_that_power_factor_microvolt_per_K": {"300 K": 159, "600 K": 222, "900 K": 256}, "gap_of_these_bands_eV": 3.53}, "structure": {"cell": {"a": 7.581}, "sites": [["Be", "16e", 0.373, 0.373, 0.373], ["Te", "4a", 0, 0, 0], ["O", "4c", 0.25, 0.25, 0.25], ["O", "24f", 0.2533, 0, 0]], "relaxed_in": "r²SCAN", "starting_structure": "a measured one from the Crystallography Open Database"}, "ground_state": {"method": "r²SCAN", "program": "dft", "energy_above_hull_meV_per_atom": 0, "magnetic_order": "none"}, "notes_on_the_results": {"notes": ["The bands are r²SCAN's, corrected by a fit to HSE06's own levels at 46 k-points. Near the edges the fit misses a point that is left out of it by about 1 meV, on average.", "The bands have a gap of 3.53 eV, against a gap of 2.39 eV in r²SCAN with spin–orbit coupling.", "Within 0.3 eV of their top, the valence bands have maxima at Γ (one valley, shared by 3 bands).", "The highest power factor is sought among the dopings of 10¹⁷ to 10²¹ per cm³ that give the coefficient the carriers' own sign, and leave the Fermi level within 0.5 eV of the gap. At 300, 600 and 900 K it is still rising at one of those limits."]}, "run_times": {"this_property": ["r²SCAN+SOC single point with band energies, 2 runs (12 atoms, 5×5×5 k-mesh): 5 s (bands at 20 k-points) and 9 s (bands at 46 k-points) on 16 vCPUs (AMD EPYC).", "r²SCAN+SOC single point with band energies, 2 runs (12 atoms, 5×5×5 k-mesh): 12 s (bands at 10 k-points) and 12 s (bands at 8 k-points) on 4 vCPUs (AMD EPYC).", "Gaussian-process model of a hybrid's correction to the bands, 3 runs: 1 to 2 s each on 4 vCPUs (AMD EPYC), summing to 4 s.", "HSE06+SOC single point with band energies, 2 runs (12 atoms, 4×4×4 k-mesh, light settings): 48 s (bands at 17 k-points) and 54 s (bands at 21 k-points) on 16 vCPUs (AMD EPYC).", "BoltzTraP2, band interpolation and Boltzmann transport (12 atoms, 14 bands, 48 irreducible k-points): 12 s on 4 vCPUs (AMD EPYC).", "BoltzTraP2, band interpolation and search for valleys (12 atoms, 14 bands, 48 irreducible k-points): 4 s on 4 vCPUs (AMD EPYC).", "Together these used 34 vCPU-minutes."]}}